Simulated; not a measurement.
{"material": "amorphous Si₅₈Al₄₂ oxynitride with 28% N", "family": "silicate glasses and oxynitrides", "design": {"base": "Si", "second": "Al", "second_percent": 42, "third": null, "third_percent": 0, "fourth": null, "fourth_percent": 0, "nitrogen": 28}, "nominal_atomic_percent": {"Al": 16.34, "N": 17.11, "O": 43.99, "Si": 22.57}, "method": "The learned potential PET-MAD-S 1.6 cooled 6 melts of about 101 atoms (starting temperature 3700 to 4300 K) at 82 to 95 K/ps, with its pressure corrected to DFT's, to 45% of their starting temperature, and then to 300 K in a few ps. r²SCAN+rVV10 then relaxed each glass's atoms and volume at 0 K. Springs kept the hot anions from pairing. So fast a quench leaves more disorder than a real glass has, and the composition may really crystallise or unmix. VASP then calculated the cells in r²SCAN+rVV10 at one k-point, without spin. A cell counts as relaxed if no force is over 0.15 eV/Å. A learned potential proposes how the ions follow a strain or a field, and directions in which it slides are pinned. That can leave one cell's modulus a fifth too high. The moduli are Voigt's averages, an upper bound. Neighbours are counted within 1.32 times the cation's usual distance to its three nearest anions, and their means are over the cations. The mean bond length averages each kind of bond's median. The formation energy is from the elements' crystals and molecules, whose runs had their own cutoff and k-meshes, with no correction. The electrons' responses are plain r²SCAN's. The spectrum is of independent electrons on a finer mesh, with the empty bands raised by HSE06's shift. Tauc's line is fitted where α is 30,000 to 200,000 per cm, and no gap is given where it ends well below the cells' lowest transitions. The index is at 633 nm, from ε∞ in a finite field, with that spectrum's dispersion.", "check_against_measurements": {"summary": "Against measurements on dense films and bulk glasses of oxides and oxynitrides, this method's mean error, and its root-mean-square error in a change, were: density 1% low and 5% (45 cases); Young's modulus 18% low and 21% (29 cases); index 1% high and 3% (34 cases); dielectric constant κ 3% low and 37% (76 cases); Tauc gap 13% low and 23% (31 cases, and 1 with no value). Over amorphous materials of all sorts, they were 1% high and 2% for 50 bond lengths, and 1% high and 13% for 53 coordination numbers. No formation energy or thermal conductivity was compared.", "properties": {"density": {"bar": "met", "least_change_taken_as_resolved": "12%"}, "Young's modulus": {"bar": "missed, with an error in a change of 21% (23% among films), against a bar of 11% and 64% for predicting no change", "least_change_taken_as_resolved": "26%"}, "refractive index": {"bar": "missed, with an error in a change of 4.1% among films, against a bar of 3.5% and 19% for predicting no change", "least_change_taken_as_resolved": "7%"}, "dielectric constant κ": {"bar": "missed, with an error in a change of 37% (45% among films), against a bar of 15% and 90% for predicting no change", "least_change_taken_as_resolved": "45%"}, "Tauc gap": {"bar": "missed, with an error in a change of 23%, against a bar of 9% and 39% for predicting no change", "least_change_taken_as_resolved": "26%"}, "mean bond length": {"bar": "missed, with an error in a change of 2.7% among films, against a bar of 2% and 22% for predicting no change", "least_change_taken_as_resolved": "4%"}, "mean coordination number": {"bar": "missed, with an error in a change of 13% (15% among films), against a bar of 10% and 69% for predicting no change", "least_change_taken_as_resolved": "17%"}}}, "density_g_per_cm3": {"mean": 2.87, "standard_error": 0.023, "cells": 6}, "youngs_modulus_gpa": {"mean": 142.13, "standard_error": 7.165, "cells": 6}, "refractive_index": {"mean": 1.722, "standard_error": 0.007, "cells": 4}, "static_dielectric_constant": {"mean": 7.313, "standard_error": 0.197, "cells": 4}, "tauc_gap_ev": {"mean": 5.597, "standard_error": 0.104, "cells": 4}, "mean_coordination": {"mean": 4.162, "standard_error": 0.014, "cells": 6}, "mean_bond_length_angstrom": {"mean": 1.736, "standard_error": 0.004, "cells": 6}, "formation_energy_ev_per_atom": {"mean": -2.444, "standard_error": 0.009, "cells": 6}, "reuss_lower_bound_on_youngs_modulus_gpa": 133.231, "neighbours": {"Al": {"N": {"number": 1.323, "median_distance_angstrom": 1.855}, "O": {"number": 2.99, "median_distance_angstrom": 1.817}}, "N": {"Al": {"number": 1.272, "median_distance_angstrom": 1.855}, "Si": {"number": 1.913, "median_distance_angstrom": 1.713}}, "O": {"Al": {"number": 1.113, "median_distance_angstrom": 1.817}, "Si": {"number": 1.331, "median_distance_angstrom": 1.638}}, "Si": {"N": {"number": 1.449, "median_distance_angstrom": 1.713}, "O": {"number": 2.603, "median_distance_angstrom": 1.638}}}, "spectrum": {"note": "Near and below the gap it includes the defect states that so fast a quench leaves.", "photon_energy_ev": [4.6, 5.1, 5.6, 6.1, 6.6, 7.1, 7.6, 8.1, 8.6], "epsilon_2": [0.004, 0.013, 0.037, 0.107, 0.271, 0.551, 0.886, 1.258, 1.57]}, "notes_on_the_results": {"remarks": ["HSE06's highest filled and lowest empty levels at Γ, which may be a defect's, lie 4.63, 4.35, 4.56, 5.20 eV apart in the cells. It puts the six levels on each side of the gap 0.97 eV further apart, on average, than r²SCAN does.", "Tauc's line is fitted to the cells' mean r²SCAN spectrum of independent electrons, raised by that much, where α is 30,000 to 200,000 cm⁻¹. α first reaches 10,000 cm⁻¹ at 5.80 eV and 100,000 cm⁻¹ at 7.15 eV.", "The cells' own indices are 1.716, 1.716, 1.742, 1.715, and those cells' mean density is 2.874 g/cm³."]}, "run_times": ["melt and quench on the learned potential PET-MAD-S 1.6 (with VASP's single points, to correct its pressure), 6 runs (98 to 103 atoms): 3,475 to 7,009 s each on 4 vCPUs (AMD EPYC, Intel Xeon).", "r²SCAN+rVV10 relaxation in VASP, 6 runs (98 to 103 atoms): 217 to 721 s each on 16 vCPUs (AMD EPYC, Intel Xeon).", "r²SCAN response to a field in VASP, 4 runs (98 to 103 atoms): 490 to 1,828 s each on 16 vCPUs (AMD EPYC, Intel Xeon).", "r²SCAN+rVV10 force constants in VASP, 4 runs (98 to 103 atoms): 412 to 626 s each on 16 vCPUs (AMD EPYC).", "r²SCAN+rVV10 elastic constants in VASP, 6 runs (98 to 103 atoms): 525 to 1,063 s each on 16 vCPUs (AMD EPYC, Intel Xeon).", "HSE06 levels in VASP, 4 runs (98 to 103 atoms): 112 to 265 s each on 16 vCPUs (AMD EPYC, Intel Xeon).", "r²SCAN optical spectrum in VASP, 4 runs (98 to 103 atoms): 319 to 670 s each on 16 vCPUs (AMD EPYC, Intel Xeon)."]}